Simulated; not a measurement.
{"formula": "Ra2UPuO6", "space_group": "Fm-3m", "property": "effective masses", "method": {"name": "r²SCAN+U without spin–orbit coupling or phonons, as the bare bands' conductivity masses, averaged over each edge's carriers at 300 K", "program": "The DFT code and BoltzTraP2 26.3.1"}, "notes": ["The distance to the next band is the least at one k-point, among the states within 0.1 eV of the edge.", "The masses are averaged over magnetic domains.", "A density-of-states mass is that of one band with both spins which would hold as many carriers.", "The moments are held in their order, which a real crystal may have lost at 300 K. Another order, even of nearly the same energy, can halve or double a heavy mass.", "Values are capped at 50 mₑ. A heavier mass is only rough, and the interpolation's noise can make it far too light.", "These masses can depend strongly on the U, and with the same U two codes differed by a quarter in one of our tests. Real carriers in such a crystal may hop as small polarons, which are left out.", "In reality an actinide's 5f bands are much changed by spin–orbit coupling and by correlation, which are left out, so the figures for any edge that is made of them are only a rough guide.", "The remaining notes are on the crystal's structure and ground state.", "Nearly all the compounds of Ra from which the hull is built are copies of like elements' compounds, so a missing competing phase is likelier than usual.", "A partly filled 5f shell has several states in r²SCAN, and a calculation can end in one that is up to 0.1 eV per atom above the lowest, with another gap and another ranking of the magnetic orders.", "The ground state's moments on uranium and plutonium are the spins alone, without the orbital moments that spin–orbit coupling brings. The real moments on uranium and plutonium, and their order, may be quite different, or they may vanish.", "r²SCAN puts the filled 5f levels of plutonium too high and the empty ones too low, so the real gap may be much wider than r²SCAN's, as it was by 1.5 to 2 eV in our tests of three dioxides.", "The ground state's two gaps alone don't show whether spin–orbit coupling has inverted the bands.", "With spin–orbit coupling a gap in r²SCAN+U is usually too narrow, unless the bands are inverted, so it needn't be nearer the real one than the gap without.", "r²SCAN+U can choose the wrong magnetic order, or give one to a crystal that really has none."], "caution": "Some of these results are doubtful; see the notes after them.", "values": {"electron_mass_mₑ": 1.7, "electron_density_of_states_mass_mₑ": 1.8, "effective_density_of_conduction_states_at_300_K_per_cm3": 6e+19, "conduction_bottom_at": "Γ", "distance_to_the_next_conduction_band_of_its_spin_eV": 0.0, "distance_to_the_conduction_bottom_of_the_other_spin_eV": 0.68, "hole_mass_mₑ": "over 50", "hole_density_of_states_mass_mₑ": 30, "effective_density_of_valence_states_at_300_K_per_cm3": 4.1e+21, "valence_top_at": "W", "distance_to_the_next_valence_band_of_its_spin_eV": 0.04, "distance_to_the_valence_top_of_the_other_spin_eV": 2.9}, "structure": {"cell": {"a": 8.945}, "sites": [["Ra", "8c", 0.25, 0.25, 0.25], ["U", "4a", 0, 0, 0], ["Pu", "4b", 0.5, 0.5, 0.5], ["O", "24e", 0.2415, 0, 0]], "relaxed_in": "r²SCAN+U (U = 1 eV on uranium)", "starting_structure": "a guess, made by putting other elements into another crystal's structure, with its cell estimated from like compounds, by learned potentials and a fit to DFT's volumes"}, "ground_state": {"method": "r²SCAN+U", "program": "dft", "energy_above_hull_meV_per_atom": 0, "magnetic_order": "ferromagnetic", "kind_of_order_is_decided_in_this_method": false}, "notes_on_the_results": {"notes": ["Spin–orbit coupling, which is left out, takes much of r²SCAN+U's gap, so the real masses may be far from these, and even several times lighter.", "Two bands of one spin meet at the conduction bottom, to within 5 meV.", "Holes, whose edge lies at W: 190 mₑ in all directions. Their density-of-states mass, that of one band with both spins which would hold as many carriers as all their valleys do, is 30.0 mₑ. At the edge's own wavevector, the next band of its spin lies 0.11 eV lower. Among the states within 0.1 eV of the edge, that vertical distance falls to about 0.04 eV. The other spin's edge lies about 2.90 eV lower.", "HSE06 puts the conduction bottom at L, so the electrons' masses may differ from these.", "HSE06 puts the valence top at X, so the holes' masses may differ from these.", "The gap of these bands, 0.75 eV, is well under HSE06's, 2.33, so their edges may be other states than the real ones, or have other shapes.", "The remaining notes are on the crystal's structure and ground state.", "The magnetic order is undecided, since the lowest states are too close to rank with confidence.", "The gap depends on the order: in r²SCAN+U and on the same k-points, another state, with opposed spins and no net moment, has a gap that is 0.28 eV wider.", "In its magnetic order, a distortion strains the crystal by up to 0.3% and shifts atoms by up to 0.01 Å, which is averaged out in the structure that is given."], "on_the_method": {"known_error": "We have no test on magnets or on bands as narrow as its holes', whose masses depend strongly on the functional and the U, and whose real carriers often hop as small polarons."}}, "run_times": {"this_property": ["r²SCAN+U single point with band energies, 5 runs (10 atoms, 6×6×6 k-mesh, spin-polarised): from 12 s (bands at 40 k-points) to 88 s (bands at 320 k-points) on 16 vCPUs, summing to 4.9 min.", "r²SCAN+U single point with band energies (10 atoms, 6×6×6 k-mesh, bands at 1 k-point, spin-polarised): 71 s on 4 vCPUs (Intel Xeon).", "BoltzTraP2, band interpolation and Boltzmann transport (10 atoms, 7 bands, 295 irreducible k-points): 9 s on 4 vCPUs (AMD EPYC).", "Together these used 84 vCPU-minutes."]}}